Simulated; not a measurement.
{"series": "Selective deposition: a layer of SiMe₃(NEt₂) [(diethylamino)trimethylsilane] on each surface", "what_changes": "the surface", "about": "These values are gathered from the members' own records, and the series may have further members that aren't given here. A pair of members is compared in the methods that have both. The methods disagree on it if two put it in opposite orders, each by more than any stated margin, and it's otherwise too close to tell if one is within that margin. Signs are counted likewise. A percentage is null where the mean size is within the margin. Agreement between methods doesn't show that they're right.", "quantities": [{"quantity": "the energy of adding the first molecule, in eV", "methods_and_checks": [{"for": ["amorphous Al₂O₃ with 7.2 OH per nm²", "amorphous HfO₂ with 6.7 OH per nm²", "amorphous SiO₂ with 4.1 OH per nm²", "methylated amorphous SiO₂ (a model of SiOCH), with 2.8 Si–CH₃ and 1.4 OH per nm²"], "about": "Plane-wave PAW DFT on slabs in the DFT code, with no zero-point terms. Learned potentials proposed the packings, r²SCAN+rVV10 relaxed them, and any other method is a single point on those. Each energy is that of its own equation, and the full layer is by our own criterion. A lower packing may exist. This method's transition states missed our check against measurements: r²SCAN+rVV10 put 18 of 19, mostly of small molecules on silicon and metals, lower against the gas than experiments do, and was off by 0.38 eV on average (76% of their mean size, or 3.7 decades in a rate at 250 °C), and rev-vdW-DF2 by 0.30 eV (59%). A second check judged r²SCAN+rVV10's mean errors by pass marks that we fixed beforehand. Its measurements are mostly of small molecules, and its desorptions mostly of weakly bound ones, near 200 K. The 55 free-energy barriers to desorption from metals were 22% off, mostly too high, which passes, but is no better than guessing one value for all (rev-vdW-DF2 was 30% off, mostly too low, and misses). Without Au and Ag r²SCAN+rVV10's error is 32%, which would miss. The 31 on bare oxides and graphite were 18% off, which passes (rev-vdW-DF2 was 29% off, and misses). The 20 prefactors of desorption were 1.5 decades off, mostly too high, which only just passes, but is no better than guessing one value for all. The 16 free-energy barriers to a first reaction on metals were 26% off, mostly too low, which misses (rev-vdW-DF2 was 26% off, mostly too low, and misses). The 14 free-energy barriers to a layer's decomposition on metals were 51% off, mostly too high, which misses, and is no better than guessing one value for all (rev-vdW-DF2 was 50% off, and misses). The worst was four times too high, in a perfect layer that left its fragments no free site, and 3 more layers gave no value. The 10 chances that a precursor reacts at a collision were 4.2 decades off, too high in 8, which misses, and is no better than guessing one value for all (rev-vdW-DF2 was 4.0 decades off, too high in 8, and misses). About half of those references are our estimates from the dose that saturates a face, whereas the calculation is for its best site. The 12 chances that H₂ or CH₄ reacts at a collision with a metal were 1.6 decades off, too high in 12, which passes (rev-vdW-DF2 was 1.0 decades off, too high in 10, and passes). The 43 full layers' densities were 27% off, which misses. On metals the outcome was right for 42 of 43 molecules that react on heating, and 18 of 27 that leave whole, which misses. Another 5 of its slowest cases hadn't ended. No rate was checked for a precursor of Mo, Ru or Hf, on a native oxide, or for any precursor on a layer. These are calculated steps on ideal slabs, and no forecast of whether or where a film grows, even where the methods agree. A rule that we built on such steps called 22 of 50 published cases of selective deposition rightly (44%), where always saying “no selectivity” gets 25."}, {"for": ["bare Cu(111)", "bare Mo(110)", "bare TiN(100)", "bare W(110)"], "about": "Plane-wave PAW DFT on slabs in the DFT code, with no zero-point terms. Learned potentials proposed the packings, r²SCAN+rVV10 relaxed them, and any other method is a single point on those. Each energy is that of its own equation, and the full layer is by our own criterion. A lower packing may exist. This method's transition states missed our check against measurements: r²SCAN+rVV10 put 18 of 19, mostly of small molecules on silicon and metals, lower against the gas than experiments do, and was off by 0.38 eV on average (76% of their mean size, or 3.7 decades in a rate at 250 °C), and rev-vdW-DF2 by 0.30 eV (59%). A second check judged r²SCAN+rVV10's mean errors by pass marks that we fixed beforehand. Its measurements are mostly of small molecules, and its desorptions mostly of weakly bound ones, near 200 K. The 55 free-energy barriers to desorption from metals were 22% off, mostly too high, which passes, but is no better than guessing one value for all (rev-vdW-DF2 was 30% off, mostly too low, and misses). Without Au and Ag r²SCAN+rVV10's error is 32%, which would miss. The 31 on bare oxides and graphite were 18% off, which passes (rev-vdW-DF2 was 29% off, and misses). The 20 prefactors of desorption were 1.5 decades off, mostly too high, which only just passes, but is no better than guessing one value for all. The 16 free-energy barriers to a first reaction on metals were 26% off, mostly too low, which misses (rev-vdW-DF2 was 26% off, mostly too low, and misses). The 14 free-energy barriers to a layer's decomposition on metals were 51% off, mostly too high, which misses, and is no better than guessing one value for all (rev-vdW-DF2 was 50% off, and misses). The worst was four times too high, in a perfect layer that left its fragments no free site, and 3 more layers gave no value. The 10 chances that a precursor reacts at a collision were 4.2 decades off, too high in 8, which misses, and is no better than guessing one value for all (rev-vdW-DF2 was 4.0 decades off, too high in 8, and misses). About half of those references are our estimates from the dose that saturates a face, whereas the calculation is for its best site. The 12 chances that H₂ or CH₄ reacts at a collision with a metal were 1.6 decades off, too high in 12, which passes (rev-vdW-DF2 was 1.0 decades off, too high in 10, and passes). The 43 full layers' densities were 27% off, which misses. On metals the outcome was right for 42 of 43 molecules that react on heating, and 18 of 27 that leave whole, which misses. Another 5 of its slowest cases hadn't ended. No rate was checked for a precursor of Mo, Ru or Hf, on a native oxide, or for any precursor on a layer. The agreement is also counted without RPBE, for lack of a dispersion term. These are calculated steps on ideal slabs, and no forecast of whether or where a film grows, even where the methods agree. A rule that we built on such steps called 22 of 50 published cases of selective deposition rightly (44%), where always saying “no selectivity” gets 25."}], "members": [{"member": "amorphous Al₂O₃ with 7.2 OH per nm²", "note": "SiMe₃(NEt₂) + H* → SiC₃H₉* + C₄H₁₁N, up to 2.7 per nm². Its own record lists a doubt.", "r²SCAN+rVV10": -1.15, "rev-vdW-DF2": -1.04, "optB88-vdW": -1.17, "HSE06-D3(BJ)": -1.25, "ωB97M-V": -1.15}, {"member": "amorphous SiO₂ with 4.1 OH per nm²", "note": "SiMe₃(NEt₂) + H* → SiC₃H₉* + C₄H₁₁N, up to 2.8 per nm².", "r²SCAN+rVV10": -1.11, "rev-vdW-DF2": -1.02, "optB88-vdW": -1.14, "HSE06-D3(BJ)": -1.16, "ωB97M-V": -1.09}, {"member": "bare Cu(111)", "note": "SiMe₃(NEt₂) → SiC₇H₁₈N* + ½ H₂ (scission of one of its C–H bonds), up to 1.3 per nm². Its own record lists a doubt.", "r²SCAN+rVV10": -0.14, "rev-vdW-DF2": -0.07, "optB88-vdW": -0.23, "RPBE": 1.19}, {"member": "bare Mo(110)", "note": "SiMe₃(NEt₂) → C₄H₁₀N* + SiC₃H₉*, up to 1.3 per nm².", "r²SCAN+rVV10": -2.74, "rev-vdW-DF2": -2.48, "optB88-vdW": -2.4, "RPBE": -0.38}, {"member": "bare TiN(100)", "note": "SiMe₃(NEt₂) → SiC₇H₁₈N* + ½ H₂ (scission of one of its C–H bonds on the face's metal atoms), up to 1.7 per nm². Its own record lists a doubt.", "r²SCAN+rVV10": -0.71, "rev-vdW-DF2": -0.4, "optB88-vdW": -0.64, "RPBE": 1.36}, {"member": "bare W(110)", "note": "SiMe₃(NEt₂) → SiC₇H₁₈N* + ½ H₂ (scission of one of its C–H bonds), up to 2.0 per nm². Its own record lists a doubt.", "r²SCAN+rVV10": -1.52, "rev-vdW-DF2": -1.26, "optB88-vdW": -1.21, "RPBE": 0.79}, {"member": "methylated amorphous SiO₂ (a model of SiOCH), with 2.8 Si–CH₃ and 1.4 OH per nm²", "note": "SiMe₃(NEt₂) + H* → SiC₃H₉* + C₄H₁₁N, up to 0.7 per nm². Its own record lists a doubt.", "r²SCAN+rVV10": -1.06, "rev-vdW-DF2": -1.0, "optB88-vdW": -1.11, "HSE06-D3(BJ)": -1.13, "ωB97M-V": -1.06}]}, {"quantity": "the mean energy of adding a molecule, up to the full layer, in eV", "methods_and_checks": [{"for": ["amorphous Al₂O₃ with 7.2 OH per nm²", "amorphous HfO₂ with 6.7 OH per nm²", "amorphous SiO₂ with 4.1 OH per nm²", "methylated amorphous SiO₂ (a model of SiOCH), with 2.8 Si–CH₃ and 1.4 OH per nm²"], "about": "Plane-wave PAW DFT on slabs in the DFT code, with no zero-point terms. Learned potentials proposed the packings, r²SCAN+rVV10 relaxed them, and any other method is a single point on those. Each energy is that of its own equation, and the full layer is by our own criterion. A lower packing may exist. This method's transition states missed our check against measurements: r²SCAN+rVV10 put 18 of 19, mostly of small molecules on silicon and metals, lower against the gas than experiments do, and was off by 0.38 eV on average (76% of their mean size, or 3.7 decades in a rate at 250 °C), and rev-vdW-DF2 by 0.30 eV (59%). A second check judged r²SCAN+rVV10's mean errors by pass marks that we fixed beforehand. Its measurements are mostly of small molecules, and its desorptions mostly of weakly bound ones, near 200 K. The 55 free-energy barriers to desorption from metals were 22% off, mostly too high, which passes, but is no better than guessing one value for all (rev-vdW-DF2 was 30% off, mostly too low, and misses). Without Au and Ag r²SCAN+rVV10's error is 32%, which would miss. The 31 on bare oxides and graphite were 18% off, which passes (rev-vdW-DF2 was 29% off, and misses). The 20 prefactors of desorption were 1.5 decades off, mostly too high, which only just passes, but is no better than guessing one value for all. The 16 free-energy barriers to a first reaction on metals were 26% off, mostly too low, which misses (rev-vdW-DF2 was 26% off, mostly too low, and misses). The 14 free-energy barriers to a layer's decomposition on metals were 51% off, mostly too high, which misses, and is no better than guessing one value for all (rev-vdW-DF2 was 50% off, and misses). The worst was four times too high, in a perfect layer that left its fragments no free site, and 3 more layers gave no value. The 10 chances that a precursor reacts at a collision were 4.2 decades off, too high in 8, which misses, and is no better than guessing one value for all (rev-vdW-DF2 was 4.0 decades off, too high in 8, and misses). About half of those references are our estimates from the dose that saturates a face, whereas the calculation is for its best site. The 12 chances that H₂ or CH₄ reacts at a collision with a metal were 1.6 decades off, too high in 12, which passes (rev-vdW-DF2 was 1.0 decades off, too high in 10, and passes). The 43 full layers' densities were 27% off, which misses. On metals the outcome was right for 42 of 43 molecules that react on heating, and 18 of 27 that leave whole, which misses. Another 5 of its slowest cases hadn't ended. No rate was checked for a precursor of Mo, Ru or Hf, on a native oxide, or for any precursor on a layer. These are calculated steps on ideal slabs, and no forecast of whether or where a film grows, even where the methods agree. A rule that we built on such steps called 22 of 50 published cases of selective deposition rightly (44%), where always saying “no selectivity” gets 25."}, {"for": ["bare Cu(111)", "bare Mo(110)", "bare TiN(100)", "bare W(110)"], "about": "Plane-wave PAW DFT on slabs in the DFT code, with no zero-point terms. Learned potentials proposed the packings, r²SCAN+rVV10 relaxed them, and any other method is a single point on those. Each energy is that of its own equation, and the full layer is by our own criterion. A lower packing may exist. This method's transition states missed our check against measurements: r²SCAN+rVV10 put 18 of 19, mostly of small molecules on silicon and metals, lower against the gas than experiments do, and was off by 0.38 eV on average (76% of their mean size, or 3.7 decades in a rate at 250 °C), and rev-vdW-DF2 by 0.30 eV (59%). A second check judged r²SCAN+rVV10's mean errors by pass marks that we fixed beforehand. Its measurements are mostly of small molecules, and its desorptions mostly of weakly bound ones, near 200 K. The 55 free-energy barriers to desorption from metals were 22% off, mostly too high, which passes, but is no better than guessing one value for all (rev-vdW-DF2 was 30% off, mostly too low, and misses). Without Au and Ag r²SCAN+rVV10's error is 32%, which would miss. The 31 on bare oxides and graphite were 18% off, which passes (rev-vdW-DF2 was 29% off, and misses). The 20 prefactors of desorption were 1.5 decades off, mostly too high, which only just passes, but is no better than guessing one value for all. The 16 free-energy barriers to a first reaction on metals were 26% off, mostly too low, which misses (rev-vdW-DF2 was 26% off, mostly too low, and misses). The 14 free-energy barriers to a layer's decomposition on metals were 51% off, mostly too high, which misses, and is no better than guessing one value for all (rev-vdW-DF2 was 50% off, and misses). The worst was four times too high, in a perfect layer that left its fragments no free site, and 3 more layers gave no value. The 10 chances that a precursor reacts at a collision were 4.2 decades off, too high in 8, which misses, and is no better than guessing one value for all (rev-vdW-DF2 was 4.0 decades off, too high in 8, and misses). About half of those references are our estimates from the dose that saturates a face, whereas the calculation is for its best site. The 12 chances that H₂ or CH₄ reacts at a collision with a metal were 1.6 decades off, too high in 12, which passes (rev-vdW-DF2 was 1.0 decades off, too high in 10, and passes). The 43 full layers' densities were 27% off, which misses. On metals the outcome was right for 42 of 43 molecules that react on heating, and 18 of 27 that leave whole, which misses. Another 5 of its slowest cases hadn't ended. No rate was checked for a precursor of Mo, Ru or Hf, on a native oxide, or for any precursor on a layer. The agreement is also counted without RPBE, for lack of a dispersion term. These are calculated steps on ideal slabs, and no forecast of whether or where a film grows, even where the methods agree. A rule that we built on such steps called 22 of 50 published cases of selective deposition rightly (44%), where always saying “no selectivity” gets 25."}], "members": [{"member": "amorphous Al₂O₃ with 7.2 OH per nm²", "note": "SiMe₃(NEt₂) + H* → SiC₃H₉* + C₄H₁₁N, up to 2.7 per nm². Its own record lists a doubt.", "r²SCAN+rVV10": -1.12, "rev-vdW-DF2": -0.99, "optB88-vdW": -1.16, "HSE06-D3(BJ)": -1.19, "ωB97M-V": -1.15}, {"member": "amorphous SiO₂ with 4.1 OH per nm²", "note": "SiMe₃(NEt₂) + H* → SiC₃H₉* + C₄H₁₁N, up to 2.8 per nm².", "r²SCAN+rVV10": -0.98, "rev-vdW-DF2": -0.9, "optB88-vdW": -1.05, "HSE06-D3(BJ)": -1.04, "ωB97M-V": -1.0}, {"member": "bare Cu(111)", "note": "SiMe₃(NEt₂) → SiC₇H₁₈N* + ½ H₂ (scission of one of its C–H bonds), up to 1.3 per nm². Its own record lists a doubt.", "r²SCAN+rVV10": -0.05, "rev-vdW-DF2": 0.05, "optB88-vdW": -0.15, "RPBE": 1.63}, {"member": "bare Mo(110)", "note": "SiMe₃(NEt₂) → C₄H₁₀N* + SiC₃H₉*, up to 1.3 per nm².", "r²SCAN+rVV10": -2.64, "rev-vdW-DF2": -2.4, "optB88-vdW": -2.38, "RPBE": -0.13}, {"member": "bare TiN(100)", "note": "SiMe₃(NEt₂) → SiC₇H₁₈N* + ½ H₂ (scission of one of its C–H bonds on the face's metal atoms), up to 1.7 per nm². Its own record lists a doubt.", "r²SCAN+rVV10": -0.72, "rev-vdW-DF2": -0.42, "optB88-vdW": -0.73, "RPBE": 1.65}, {"member": "bare W(110)", "note": "SiMe₃(NEt₂) → SiC₇H₁₈N* + ½ H₂ (scission of one of its C–H bonds), up to 2.0 per nm². Its own record lists a doubt.", "r²SCAN+rVV10": -1.35, "rev-vdW-DF2": -1.09, "optB88-vdW": -1.12, "RPBE": 1.24}, {"member": "methylated amorphous SiO₂ (a model of SiOCH), with 2.8 Si–CH₃ and 1.4 OH per nm²", "note": "SiMe₃(NEt₂) + H* → SiC₃H₉* + C₄H₁₁N, up to 0.7 per nm². Its own record lists a doubt.", "r²SCAN+rVV10": -1.06, "rev-vdW-DF2": -1.0, "optB88-vdW": -1.11, "HSE06-D3(BJ)": -1.13, "ωB97M-V": -1.06}]}]}